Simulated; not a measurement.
{"formula": "CsC2N5", "space_group": "C2/c", "property": "band gap under pressure", "method": {"name": "r²SCAN, from cells of slightly less and more volume with the shape and atoms relaxed, at 0 K", "program": "dft", "known_error": "In our tests of r²SCAN on nine mostly stiff crystals without moments, the gap's dE/d ln V was on average 1.0 eV from the measured one and its dE/dP 7 meV per GPa, though a soft crystal's error per GPa can be many times that."}, "notes": ["The remaining notes are on the crystal's structure and ground state.", "The gap in r²SCAN is typically 20 to 30% too narrow, by our tests."], "values": {"gap_slope_with_pressure_meV_per_GPa": -132, "gap_slope_with_log_volume_eV": 1.77, "least_direct_gap_slope_with_log_volume_eV": 1.77, "hydrostatic_bulk_modulus_GPa": 13.4}, "structure": {"cell": {"a": 8.424, "b": 11.095, "c": 6.908, "beta": 120.76}, "sites": [["Cs", "4e", 0, 0.1122, 0.25], ["C", "4e", 0, 0.5779, 0.25], ["C", "4e", 0, 0.7052, 0.25], ["N", "4e", 0, 0.8095, 0.25], ["N", "8f", 0.0871, 0.3981, 0.2758], ["N", "8f", 0.147, 0.4894, 0.7937]], "relaxed_in": "r²SCAN", "starting_structure": "a measured one from the Crystallography Open Database"}, "ground_state": {"method": "r²SCAN", "program": "dft", "energy_above_hull_meV_per_atom": 246, "band_gap_eV": 4.69, "magnetic_order": "none"}, "notes_on_the_results": {"notes": ["With 2% less and more volume (steps of 0.02 in ln V), and the shape and atoms relaxed, the pressure changes by +0.29 and −0.25 GPa, which is a bulk modulus of 13.4 GPa. Each 1% of volume changes a by 0.30%, b by 0.12% and c by 0.63%, and the angles too.", "The r²SCAN gap changes by −35 meV when squeezed and by +35 meV when stretched, so dE/d ln V is 1.77 eV and dE/dP is −132.1 meV per GPa.", "The gap stays direct, so the least direct gap has nearly the same slope."]}, "run_times": {"this_property": ["r²SCAN relaxation in a fixed cell, 9 runs (16 atoms, 150 k-points): from 9 s (2 steps) to 26 s (8 steps) on 16 vCPUs (AMD EPYC), summing to 2.4 min.", "r²SCAN single point with band energies, 3 runs (16 atoms, 36 k-points, bands at 44 k-points): 7 to 8 s each on 16 vCPUs (AMD EPYC), summing to 23 s.", "Together these used 44 vCPU-minutes."]}}